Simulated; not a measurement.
{"formula": "TaNb2B4", "space_group": "Immm", "property": "electric field gradients and quadrupole couplings", "method": {"name": "r²SCAN", "program": "dft", "known_error": "In our tests on 74 crystals, 83 quadrupole couplings of various elements lay typically 10% from the measured ones, and within 25% four times in five, though small ones can be far off."}, "notes": ["The gradients are for atoms at rest. Vzz is the tensor's principal value of largest size. A coupling is the size of eQVzz/h, for the isotope's tabulated quadrupole moment Q (Stone, IAEA, INDC(NDS)-0833, 2021). A site's number counts its element's sites in the structure's order.", "Spin–orbit coupling is left out, which can move the gradients at and beside Ta. In our tests it moved some heavy elements' by next to nothing, and Bi's in Bi₂Se₃ by over half."], "caution": "Some of these results are doubtful; see the notes after them.", "values": {"sites": {"Ta": {"Vzz_1e21_V_per_m2": -11.8, "asymmetry": 0.86, "isotope": "181Ta", "quadrupole_coupling_size_MHz": 905, "highest_NQR_line_MHz": 179}, "Nb": {"Vzz_1e21_V_per_m2": -2.24, "asymmetry": 0.31, "isotope": "93Nb", "quadrupole_coupling_size_MHz": 17.4, "highest_NQR_line_MHz": 2.87}, "B1": {"Vzz_1e21_V_per_m2": 0.27, "asymmetry": 0.02, "Vzz_axis": "along a", "isotope": "11B", "quadrupole_coupling_size_MHz": 0.261, "highest_NQR_line_MHz": 0.13}, "B2": {"Vzz_1e21_V_per_m2": -0.22, "asymmetry": 0.12, "Vzz_axis": "along b", "isotope": "11B", "quadrupole_coupling_size_MHz": 0.212, "highest_NQR_line_MHz": 0.106}}}, "structure": {"cell": {"a": 3.141, "b": 3.292, "c": 14.081}, "sites": [["Ta", "2a", 0, 0, 0], ["Nb", "4j", 0.5, 0, 0.1849], ["B", "4i", 0, 0, 0.436], ["B", "4j", 0.5, 0, 0.3683]], "relaxed_in": "r²SCAN", "starting_structure": "a calculated one from the Open Quantum Materials Database"}, "ground_state": {"method": "r²SCAN", "program": "dft", "energy_above_hull_meV_per_atom": 15, "magnetic_order": "none"}, "notes_on_the_results": {"notes": ["By Löwdin's projections, B1's p orbital along the axis of Vzz holds 0.83 electrons, and the two across it 0.89 each on average; B2's p orbital along the axis of Vzz holds 0.92 electrons, and the two across it 0.85 each on average. These counts move charge from anions to cations, so they compare only between sites with like neighbours, and to about 0.03 electron. In our tests an imbalance of under 0.2 electron followed the gradient poorly.", "At Ta and Nb, a coarser mesh of k-points may change the gradient by up to a quarter, or by 0.04 × 10²¹ V/m² where it is small.", "Where the asymmetry is near 1, Vzz's sign and axis say little."]}, "run_times": {"this_property": ["r²SCAN single point with electric field gradients, 2 runs (7 atoms): 8 s (2,700 k-points) and 12 s (5,400 k-points) on 16 vCPUs (AMD EPYC).", "r²SCAN single point (7 atoms, 1,296 k-points): 22 s on 4 vCPUs (AMD EPYC).", "Together these used 6.8 vCPU-minutes."]}}